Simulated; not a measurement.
{"material": "amorphous Zr₁O₁.₇₁N₀.₁₉ on SiGe₃", "family": "amorphous insulators on silicon, germanium and other cubic channels", "design": {"channel": "SiGe3", "host": "Zr", "guest": null, "share": 0.1, "nitrogen": 0.1}, "what": "one periodic stack of amorphous Zr₁O₁.₇₁N₀.₁₉ and SiGe₃(001), with two interfaces", "formula": "Zr42Ge64N10O85Si24", "method": "A stack is periodic, with two abrupt interfaces on SiGe₃(001), and has no native oxide, interlayer, hydrogen or fixed charge. The insulator has just enough extra anions to take the electrons of the faces' cut bonds. The channel is an unstrained, ordered cell of eight atoms, and not a random alloy. The insulator was melted and quenched between the faces by the learned potential PET-MAD, with every mass set to 25 u, under restraints that keep the channel whole, its back bonds free of anions, the anions apart and the film unpolarised. Then r²SCAN relaxed it for up to about eight steps at one k-point, with the channel's inner planes held, and lined up the two sides by the potentials at their atoms. The insulator's edges are medians over 6 cells of the glass alone, which PET-MAD quenched and r²SCAN relaxed. They are from PBE0 with 1/ε∞ of exact exchange, in one snapshot of PET-MAD's zero-point and 300 K vibrations. The channel's edges are HSE06's at r²SCAN's lattice, with the valence edge raised as spin–orbit coupling raises r²SCAN's. The code is our DFT code, but for the channel's lattice and spin–orbit shift and the glass's ε∞, which are VASP's.", "check_against_measurements": {"summary": "This method failed its check, against internal photoemission from one group on 12 channels and photoemission from seven groups on silicon. Between channels, a change in the insulator's conduction edge over the channel's valence edge was 0.68 eV off (root mean square), where 0.5 was allowed and predicting no change gives 0.70. A change of insulator was 0.69 eV off for electrons, against 0.64, and 0.87 for holes, against 0.92. Without silica, both were about twice as far off as predicting no change. Against internal photoemission, the conduction edges of insulators other than silica lay 0.5 eV too low on silicon, on average, and 0.5 eV too high on germanium. Barriers for holes were 0.7 eV too high on average, and Al₂O₃'s and HfO₂'s on silicon 0.9 to 2.3 eV too high. Nine of the alloy channels weren't compared, SiGe among them. The channel's gap, which the barrier for electrons subtracts, is unchecked, as are the density, the permittivity and the bonds.", "properties": {}}, "caveats": ["The potential feels no long-range field, and it sets where the ions near the interface end up, and so the interface's dipole. Melting eight pairs again in r²SCAN moved their mean barriers by up to 0.7 eV, and the standard errors leave that out.", "A stack has a gap if r²SCAN gives it over 0.3 eV at its one k-point. The others are averaged in, and the mean is unsound if they are the majority.", "By our own rule, a cell is partly crystallised if its cations' strongest Bragg peak is over half a perfect crystal's. Glassy ones have 0.15 to 0.4 of it, and some lie between.", "The hybrid's gaps of these glasses can miss those of real films by about 2 eV either way. Silica's is 9.9 eV against a measured 8.9 (Afanas'ev and Stesmans, 2000)."], "this_stack": {"electron_barrier_ev": 1.969, "hole_barrier_ev": 1.952, "r2scan_gap_at_one_k_point_ev": 0.524}, "mean_of_all_stacks": {"electron_barrier_ev": 1.486, "hole_barrier_ev": 2.434, "percent_with_a_gap": 100.0}, "partly_crystallised": false, "strongest_bragg_peak_of_the_cations": 0.274, "mean_atom_of_the_channel_faces": {"bonds_to_insulator_anions": 1.875, "bonds_to_insulator_cations": 0.0, "bonds_along_the_face": 0.125, "share_with_under_four_bonds": 0.0}, "largest_force_left_ev_angstrom": 0.178, "quench_ps": 13.8, "structure_from_learned_potential": {"lattice_angstrom": [[11.229, 0.0, 0.0], [0.0, 11.229, 0.0], [0.0, 0.0, 30.952]], "sites_fractional": [["Ge", 0.0356, 0.0488, 0.4522], ["Ge", 0.2029, 0.2121, 0.4583], ["Ge", 0.969, 0.4775, 0.4548], ["Ge", 0.2759, 0.7821, 0.4422], ["Ge", 0.5454, 0.0731, 0.465], ["Ge", 0.7568, 0.2735, 0.4551], ["Ge", 0.533, 0.5148, 0.4539], ["Ge", 0.7229, 0.736, 0.4409], ["Ge", 0.3769, 0.1345, 0.4141], ["Ge", 0.3845, 0.6216, 0.4078], ["Ge", 0.8759, 0.1375, 0.4082], ["Ge", 0.875, 0.6213, 0.4022], ["Si", 0.1269, 0.3765, 0.4129], ["Si", 0.1246, 0.8935, 0.4055], ["Si", 0.6312, 0.3804, 0.4045], ["Si", 0.6185, 0.903, 0.4113], ["Si", 0.2578, 0.0073, 0.3638], ["Si", 0.2502, 0.4988, 0.3659], ["Si", 0.7537, 0.0039, 0.3648], ["Si", 0.7503, 0.4987, 0.36], ["Ge", 0.0052, 0.2582, 0.3634], ["Ge", 0.0044, 0.7568, 0.3631], ["Ge", 0.4994, 0.2555, 0.3641], ["Ge", 0.5052, 0.7606, 0.3644], ["Ge", 0.1264, 0.1236, 0.3174], ["Ge", 0.3736, 0.3764, 0.3174], ["Ge", 0.1264, 0.6236, 0.3174], ["Ge", 0.3736, 0.8764, 0.3174], ["Ge", 0.6264, 0.1236, 0.3174], ["Ge", 0.8736, 0.3764, 0.3174], ["Ge", 0.6264, 0.6236, 0.3174], ["Ge", 0.8736, 0.8764, 0.3174], ["Ge", 0.0014, 0.9986, 0.2711], ["Ge", 0.2486, 0.2514, 0.2711], ["Ge", 0.0014, 0.4986, 0.2711], ["Ge", 0.2486, 0.7514, 0.2711], ["Ge", 0.5014, 0.9986, 0.2711], ["Ge", 0.7486, 0.2514, 0.2711], ["Ge", 0.5014, 0.4986, 0.2711], ["Ge", 0.7486, 0.7514, 0.2711], ["Ge", 0.3736, 0.1236, 0.2257], ["Ge", 0.3736, 0.6236, 0.2257], ["Ge", 0.8736, 0.1236, 0.2257], ["Ge", 0.8736, 0.6236, 0.2257], ["Si", 0.1264, 0.3764, 0.2257], ["Si", 0.1264, 0.8764, 0.2257], ["Si", 0.6264, 0.3764, 0.2257], ["Si", 0.6264, 0.8764, 0.2257], ["Si", 0.2486, 0.9986, 0.1814], ["Si", 0.2486, 0.4986, 0.1814], ["Si", 0.7486, 0.9986, 0.1814], ["Si", 0.7486, 0.4986, 0.1814], ["Ge", 0.0014, 0.2514, 0.1814], ["Ge", 0.0014, 0.7514, 0.1814], ["Ge", 0.5014, 0.2514, 0.1814], ["Ge", 0.5014, 0.7514, 0.1814], ["Ge", 0.1264, 0.1236, 0.136], ["Ge", 0.3736, 0.3764, 0.136], ["Ge", 0.1264, 0.6236, 0.136], ["Ge", 0.3736, 0.8764, 0.136], ["Ge", 0.6264, 0.1236, 0.136], ["Ge", 0.8736, 0.3764, 0.136], ["Ge", 0.6264, 0.6236, 0.136], ["Ge", 0.8736, 0.8764, 0.136], ["Ge", 0.0014, 0.0023, 0.0901], ["Ge", 0.2469, 0.2481, 0.0876], ["Ge", 0.0097, 0.4916, 0.0872], ["Ge", 0.2485, 0.7487, 0.0923], ["Ge", 0.5075, 0.9967, 0.0867], ["Ge", 0.7438, 0.2535, 0.0892], ["Ge", 0.5039, 0.5007, 0.0894], ["Ge", 0.7507, 0.745, 0.0889], ["Ge", 0.3712, 0.1203, 0.042], ["Ge", 0.363, 0.6171, 0.0474], ["Ge", 0.8616, 0.1176, 0.0461], ["Ge", 0.8719, 0.6093, 0.044], ["Si", 0.127, 0.3642, 0.0371], ["Si", 0.1366, 0.8802, 0.0487], ["Si", 0.6345, 0.3888, 0.0422], ["Si", 0.6329, 0.8645, 0.0409], ["Si", 0.2812, 0.9629, 0.999], ["Si", 0.2681, 0.4846, 0.9965], ["Si", 0.7743, 0.971, 0.9982], ["Si", 0.7847, 0.4726, 0.9926], ["Ge", 0.9757, 0.2387, 0.9964], ["Ge", 0.9934, 0.7624, 0.0095], ["Ge", 0.4758, 0.2868, 0.0049], ["Ge", 0.4791, 0.7491, 0.0021], ["Zr", 0.622, 0.1376, 0.9163], ["Zr", 0.5919, 0.4702, 0.5962], ["O", 0.5544, 0.5364, 0.8782], ["O", 0.7999, 0.078, 0.6579], ["O", 0.965, 0.5114, 0.6191], ["O", 0.2057, 0.0033, 0.9578], ["Zr", 0.8917, 0.9183, 0.6625], ["Zr", 0.147, 0.6391, 0.5356], ["O", 0.0139, 0.896, 0.7118], ["Zr", 0.0412, 0.9506, 0.94], ["Zr", 0.4981, 0.1228, 0.8199], ["O", 0.3333, 0.8593, 0.7417], ["Zr", 0.3671, 0.8872, 0.5252], ["Zr", 0.855, 0.6569, 0.6224], ["O", 0.7273, 0.4698, 0.5551], ["O", 0.3634, 0.2563, 0.8135], ["N", 0.4707, 0.4785, 0.652], ["O", 0.4852, 0.0426, 0.5177], ["O", 0.603, 0.4258, 0.8015], ["Zr", 0.7204, 0.3199, 0.8373], ["O", 0.4932, 0.9373, 0.6901], ["O", 0.0468, 0.7974, 0.5482], ["Zr", 0.4132, 0.5435, 0.9133], ["Zr", 0.3274, 0.422, 0.5358], ["Zr", 0.2124, 0.161, 0.5772], ["O", 0.4648, 0.4249, 0.4939], ["O", 0.2261, 0.5148, 0.4977], ["O", 0.4021, 0.1497, 0.6835], ["Zr", 0.9582, 0.5612, 0.8384], ["N", 0.6587, 0.1764, 0.4881], ["Zr", 0.4695, 0.8394, 0.8792], ["Zr", 0.9843, 0.2969, 0.746], ["N", 0.8893, 0.7053, 0.8754], ["Zr", 0.6431, 0.1334, 0.5603], ["O", 0.6778, 0.5229, 0.7196], ["O", 0.8345, 0.7806, 0.4796], ["O", 0.6854, 0.9948, 0.7278], ["O", 0.0653, 0.7519, 0.9585], ["O", 0.8133, 0.3651, 0.7566], ["Zr", 0.9359, 0.1696, 0.8884], ["O", 0.3323, 0.7, 0.8906], ["Zr", 0.0844, 0.7281, 0.6884], ["N", 0.1265, 0.2081, 0.7768], ["O", 0.509, 0.7293, 0.6271], ["N", 0.8444, 0.3964, 0.4781], ["O", 0.7937, 0.211, 0.5787], ["Zr", 0.3179, 0.9751, 0.6842], ["Zr", 0.2635, 0.7609, 0.7891], ["O", 0.1129, 0.6923, 0.8338], ["O", 0.3902, 0.6482, 0.6929], ["O", 0.3808, 0.8929, 0.4592], ["O", 0.3733, 0.6034, 0.7833], ["Zr", 0.7257, 0.6246, 0.8925], ["O", 0.2162, 0.5234, 0.5819], ["O", 0.6082, 0.2557, 0.6832], ["O", 0.4989, 0.6658, 0.9544], ["Zr", 0.6304, 0.85, 0.591], ["O", 0.5721, 0.2441, 0.8634], ["O", 0.4418, 0.5403, 0.5699], ["O", 0.7984, 0.4787, 0.858], ["O", 0.227, 0.9946, 0.5474], ["O", 0.6184, 0.9818, 0.8078], ["O", 0.8769, 0.3661, 0.9816], ["O", 0.8952, 0.8885, 0.985], ["O", 0.2046, 0.0674, 0.7204], ["Zr", 0.7939, 0.5839, 0.5167], ["O", 0.2688, 0.7577, 0.5788], ["O", 0.4987, 0.023, 0.8838], ["O", 0.5953, 0.7484, 0.7364], ["O", 0.2483, 0.4144, 0.7757], ["Zr", 0.2977, 0.224, 0.7473], ["O", 0.6404, 0.2061, 0.7833], ["N", 0.5786, 0.0233, 0.6099], ["O", 0.7109, 0.0201, 0.955], ["Zr", 0.1493, 0.6689, 0.9028], ["O", 0.0118, 0.4095, 0.8036], ["Zr", 0.6098, 0.0731, 0.6724], ["O", 0.0152, 0.4618, 0.7138], ["O", 0.7485, 0.8199, 0.6464], ["O", 0.5341, 0.2256, 0.9576], ["Zr", 0.7723, 0.059, 0.7803], ["O", 0.7442, 0.5516, 0.9519], ["Zr", 0.9157, 0.1785, 0.6214], ["Zr", 0.6276, 0.3559, 0.7374], ["Zr", 0.1411, 0.8835, 0.6005], ["Zr", 0.8845, 0.8705, 0.5312], ["O", 0.914, 0.1245, 0.742], ["Zr", 0.2867, 0.5222, 0.7217], ["Zr", 0.0652, 0.0261, 0.7601], ["O", 0.9068, 0.9473, 0.7981], ["O", 0.2369, 0.041, 0.6267], ["Zr", 0.9915, 0.8415, 0.8426], ["O", 0.8424, 0.1875, 0.8264], ["O", 0.3238, 0.4481, 0.865], ["O", 0.9742, 0.0072, 0.5019], ["O", 0.904, 0.6695, 0.6918], ["N", 0.9988, 0.7884, 0.6313], ["O", 0.6248, 0.7741, 0.8828], ["O", 0.0905, 0.5056, 0.8799], ["Zr", 0.428, 0.3043, 0.6494], ["O", 0.1733, 0.6641, 0.7432], ["O", 0.2441, 0.7534, 0.4976], ["Zr", 0.0827, 0.4127, 0.6487], ["O", 0.0887, 0.2378, 0.8717], ["O", 0.1383, 0.9022, 0.8001], ["O", 0.7419, 0.9669, 0.5527], ["O", 0.2396, 0.2511, 0.5142], ["O", 0.947, 0.9902, 0.8846], ["O", 0.3246, 0.2897, 0.5934], ["Zr", 0.5217, 0.895, 0.7552], ["Zr", 0.3496, 0.628, 0.6223], ["N", 0.7918, 0.7214, 0.564], ["O", 0.4186, 0.0777, 0.7652], ["O", 0.1866, 0.5738, 0.6642], ["O", 0.2219, 0.8266, 0.6594], ["O", 0.5572, 0.2925, 0.5959], ["O", 0.988, 0.5745, 0.5035], ["O", 0.6968, 0.5729, 0.6378], ["O", 0.1207, 0.8525, 0.8912], ["O", 0.9907, 0.0151, 0.6127], ["O", 0.385, 0.8712, 0.982], ["O", 0.8965, 0.6403, 0.7838], ["O", 0.4439, 0.3776, 0.7408], ["O", 0.236, 0.5586, 0.9528], ["O", 0.7692, 0.2396, 0.9022], ["Zr", 0.8569, 0.5461, 0.7345], ["O", 0.2505, 0.3502, 0.6886], ["Zr", 0.1644, 0.3535, 0.833], ["N", 0.6478, 0.6197, 0.474], ["Zr", 0.4253, 0.4473, 0.809], ["O", 0.3844, 0.4057, 0.9772], ["O", 0.4221, 0.8371, 0.819], ["N", 0.9896, 0.1343, 0.9523], ["Zr", 0.5706, 0.6471, 0.6835], ["O", 0.9751, 0.2762, 0.6743], ["O", 0.0766, 0.2621, 0.5993], ["O", 0.5106, 0.8119, 0.5456]]}, "structure_after_r2scan": {"lattice_angstrom": [[11.229, 0.0, 0.0], [0.0, 11.229, 0.0], [0.0, 0.0, 30.952]], "sites_fractional": [["Ge", 0.0323, 0.0391, 0.4533], ["Ge", 0.1978, 0.202, 0.4583], ["Ge", 0.9644, 0.4698, 0.454], ["Ge", 0.2743, 0.7746, 0.4413], ["Ge", 0.5418, 0.0622, 0.4644], ["Ge", 0.7514, 0.2633, 0.4546], ["Ge", 0.5289, 0.5054, 0.4542], ["Ge", 0.7213, 0.7271, 0.4422], ["Ge", 0.373, 0.1281, 0.4145], ["Ge", 0.3823, 0.6146, 0.4073], ["Ge", 0.8755, 0.1286, 0.4076], ["Ge", 0.8738, 0.6173, 0.4021], ["Si", 0.1253, 0.3701, 0.4136], ["Si", 0.122, 0.8864, 0.4058], ["Si", 0.6269, 0.3747, 0.4033], ["Si", 0.6175, 0.8946, 0.4119], ["Si", 0.2544, 0.0029, 0.364], ["Si", 0.2474, 0.4943, 0.3657], ["Si", 0.7497, 0.9994, 0.3647], ["Si", 0.748, 0.4955, 0.3604], ["Ge", 0.0023, 0.2553, 0.3637], ["Ge", 0.002, 0.7534, 0.3628], ["Ge", 0.4956, 0.2498, 0.3641], ["Ge", 0.503, 0.7561, 0.3648], ["Ge", 0.1264, 0.1236, 0.3174], ["Ge", 0.3736, 0.3764, 0.3174], ["Ge", 0.1264, 0.6236, 0.3174], ["Ge", 0.3736, 0.8764, 0.3174], ["Ge", 0.6264, 0.1236, 0.3174], ["Ge", 0.8736, 0.3764, 0.3174], ["Ge", 0.6264, 0.6236, 0.3174], ["Ge", 0.8736, 0.8764, 0.3174], ["Ge", 0.0014, 0.9986, 0.2711], ["Ge", 0.2486, 0.2514, 0.2711], ["Ge", 0.0014, 0.4986, 0.2711], ["Ge", 0.2486, 0.7514, 0.2711], ["Ge", 0.5014, 0.9986, 0.2711], ["Ge", 0.7486, 0.2514, 0.2711], ["Ge", 0.5014, 0.4986, 0.2711], ["Ge", 0.7486, 0.7514, 0.2711], ["Ge", 0.3736, 0.1236, 0.2257], ["Ge", 0.3736, 0.6236, 0.2257], ["Ge", 0.8736, 0.1236, 0.2257], ["Ge", 0.8736, 0.6236, 0.2257], ["Si", 0.1264, 0.3764, 0.2257], ["Si", 0.1264, 0.8764, 0.2257], ["Si", 0.6264, 0.3764, 0.2257], ["Si", 0.6264, 0.8764, 0.2257], ["Si", 0.2486, 0.9986, 0.1814], ["Si", 0.2486, 0.4986, 0.1814], ["Si", 0.7486, 0.9986, 0.1814], ["Si", 0.7486, 0.4986, 0.1814], ["Ge", 0.0014, 0.2514, 0.1814], ["Ge", 0.0014, 0.7514, 0.1814], ["Ge", 0.5014, 0.2514, 0.1814], ["Ge", 0.5014, 0.7514, 0.1814], ["Ge", 0.1264, 0.1236, 0.136], ["Ge", 0.3736, 0.3764, 0.136], ["Ge", 0.1264, 0.6236, 0.136], ["Ge", 0.3736, 0.8764, 0.136], ["Ge", 0.6264, 0.1236, 0.136], ["Ge", 0.8736, 0.3764, 0.136], ["Ge", 0.6264, 0.6236, 0.136], ["Ge", 0.8736, 0.8764, 0.136], ["Ge", 0.9983, 0.0037, 0.0915], ["Ge", 0.2445, 0.2521, 0.0887], ["Ge", 0.008, 0.4926, 0.0877], ["Ge", 0.2504, 0.7482, 0.0916], ["Ge", 0.5049, 0.9985, 0.0871], ["Ge", 0.743, 0.2532, 0.0898], ["Ge", 0.504, 0.5011, 0.0893], ["Ge", 0.7489, 0.7458, 0.0891], ["Ge", 0.3662, 0.1242, 0.0435], ["Ge", 0.3703, 0.6209, 0.045], ["Ge", 0.8614, 0.1188, 0.0465], ["Ge", 0.8693, 0.6091, 0.0441], ["Si", 0.1236, 0.365, 0.0371], ["Si", 0.1307, 0.8813, 0.0506], ["Si", 0.632, 0.3848, 0.0418], ["Si", 0.6297, 0.8666, 0.0411], ["Si", 0.2692, 0.9711, 0.0018], ["Si", 0.2689, 0.4844, 0.9987], ["Si", 0.7729, 0.9719, 0.9995], ["Si", 0.7816, 0.4698, 0.9937], ["Ge", 0.9725, 0.2364, 0.9957], ["Ge", 0.9901, 0.7628, 0.0114], ["Ge", 0.4742, 0.2821, 0.0042], ["Ge", 0.4788, 0.7595, 0.9974], ["Zr", 0.6093, 0.1244, 0.9161], ["Zr", 0.5879, 0.4479, 0.5949], ["O", 0.5503, 0.5122, 0.8863], ["O", 0.7923, 0.0547, 0.6575], ["O", 0.9595, 0.4877, 0.6196], ["O", 0.1987, 0.0052, 0.9586], ["Zr", 0.8816, 0.8947, 0.6614], ["Zr", 0.1468, 0.6258, 0.5343], ["O", 0.0036, 0.8743, 0.7107], ["Zr", 0.0383, 0.9433, 0.9404], ["Zr", 0.4907, 0.0955, 0.8195], ["O", 0.3254, 0.8342, 0.7415], ["Zr", 0.3637, 0.8737, 0.5248], ["Zr", 0.8493, 0.631, 0.6228], ["O", 0.729, 0.4572, 0.5557], ["O", 0.3483, 0.226, 0.8122], ["N", 0.4716, 0.4553, 0.6509], ["O", 0.4823, 0.0291, 0.5169], ["O", 0.5899, 0.4054, 0.8011], ["Zr", 0.7119, 0.303, 0.8361], ["O", 0.4852, 0.9131, 0.6899], ["O", 0.0447, 0.7809, 0.5473], ["Zr", 0.3952, 0.5174, 0.9096], ["Zr", 0.3225, 0.4059, 0.5348], ["Zr", 0.2059, 0.1423, 0.5777], ["O", 0.4622, 0.411, 0.4927], ["O", 0.2245, 0.501, 0.4958], ["O", 0.3939, 0.1274, 0.6832], ["Zr", 0.9643, 0.5386, 0.8407], ["N", 0.654, 0.1661, 0.4871], ["Zr", 0.4762, 0.8097, 0.8801], ["Zr", 0.9722, 0.2735, 0.7475], ["N", 0.8887, 0.6869, 0.875], ["Zr", 0.6344, 0.114, 0.5609], ["O", 0.6726, 0.4977, 0.7191], ["O", 0.8306, 0.7685, 0.4816], ["O", 0.6788, 0.9701, 0.7274], ["O", 0.0612, 0.7503, 0.9604], ["O", 0.8053, 0.3457, 0.7605], ["Zr", 0.9211, 0.1527, 0.8888], ["O", 0.3234, 0.6724, 0.8849], ["Zr", 0.0771, 0.7067, 0.6874], ["N", 0.1178, 0.1805, 0.7761], ["O", 0.503, 0.706, 0.6264], ["N", 0.8374, 0.3889, 0.4754], ["O", 0.7863, 0.1912, 0.5785], ["Zr", 0.3104, 0.9497, 0.6839], ["Zr", 0.2568, 0.7397, 0.7914], ["O", 0.1076, 0.6733, 0.8349], ["O", 0.3807, 0.62, 0.6911], ["O", 0.3794, 0.8839, 0.4583], ["O", 0.3605, 0.5772, 0.7818], ["Zr", 0.7258, 0.606, 0.8908], ["O", 0.2147, 0.5085, 0.5796], ["O", 0.6021, 0.2324, 0.6826], ["O", 0.4901, 0.7119, 0.9433], ["Zr", 0.624, 0.8279, 0.5908], ["O", 0.5611, 0.221, 0.8612], ["O", 0.4392, 0.5208, 0.5691], ["O", 0.7945, 0.4609, 0.8568], ["O", 0.2234, 0.9785, 0.5466], ["O", 0.6098, 0.9591, 0.8069], ["O", 0.8732, 0.3637, 0.9817], ["O", 0.8912, 0.8867, 0.9865], ["O", 0.1963, 0.0425, 0.7195], ["Zr", 0.7921, 0.5723, 0.5173], ["O", 0.265, 0.7408, 0.5781], ["O", 0.5, 0.9965, 0.8843], ["O", 0.5837, 0.7215, 0.7364], ["O", 0.2414, 0.3855, 0.7723], ["Zr", 0.2952, 0.196, 0.7435], ["O", 0.6329, 0.1835, 0.7824], ["N", 0.5705, 0.0019, 0.6099], ["O", 0.7079, 0.0185, 0.9563], ["Zr", 0.1429, 0.6614, 0.9054], ["O", 0.0133, 0.3823, 0.8066], ["Zr", 0.6012, 0.0496, 0.673], ["O", 0.0089, 0.4364, 0.7158], ["O", 0.7397, 0.7958, 0.6467], ["O", 0.5172, 0.2164, 0.9556], ["Zr", 0.7632, 0.0363, 0.78], ["O", 0.7384, 0.5485, 0.9534], ["Zr", 0.9066, 0.1556, 0.6212], ["Zr", 0.621, 0.332, 0.7368], ["Zr", 0.1345, 0.8638, 0.6003], ["Zr", 0.8808, 0.8581, 0.5336], ["O", 0.9043, 0.1023, 0.7417], ["Zr", 0.2678, 0.5054, 0.722], ["Zr", 0.0545, 0.9997, 0.7588], ["O", 0.8981, 0.9267, 0.7984], ["O", 0.2263, 0.0203, 0.6266], ["Zr", 0.984, 0.8242, 0.8435], ["O", 0.8332, 0.1676, 0.8261], ["O", 0.3183, 0.418, 0.8633], ["O", 0.9671, 0.9945, 0.5016], ["O", 0.8975, 0.6452, 0.6916], ["N", 0.9919, 0.767, 0.6306], ["O", 0.6295, 0.7464, 0.8699], ["O", 0.076, 0.5046, 0.8906], ["Zr", 0.4218, 0.2843, 0.649], ["O", 0.1622, 0.6455, 0.7434], ["O", 0.2439, 0.7415, 0.4965], ["Zr", 0.0736, 0.3859, 0.6505], ["O", 0.0787, 0.2132, 0.8733], ["O", 0.1289, 0.8799, 0.7992], ["O", 0.7336, 0.9492, 0.5526], ["O", 0.2327, 0.238, 0.5141], ["O", 0.9345, 0.9746, 0.8863], ["O", 0.3181, 0.2712, 0.5929], ["Zr", 0.5119, 0.8686, 0.7553], ["Zr", 0.3444, 0.607, 0.6215], ["N", 0.7892, 0.706, 0.5646], ["O", 0.4133, 0.0535, 0.7638], ["O", 0.1737, 0.5524, 0.6637], ["O", 0.2155, 0.8036, 0.6588], ["O", 0.5513, 0.2705, 0.5938], ["O", 0.9847, 0.5605, 0.5034], ["O", 0.6906, 0.5514, 0.6371], ["O", 0.1149, 0.8449, 0.891], ["O", 0.9777, 0.9912, 0.6088], ["O", 0.3768, 0.8821, 0.9898], ["O", 0.8963, 0.6155, 0.7851], ["O", 0.4386, 0.3415, 0.7398], ["O", 0.2383, 0.5591, 0.9553], ["O", 0.7555, 0.2281, 0.901], ["Zr", 0.851, 0.5261, 0.7361], ["O", 0.2441, 0.3294, 0.686], ["Zr", 0.1629, 0.2982, 0.828], ["N", 0.6459, 0.6074, 0.4733], ["Zr", 0.4113, 0.4187, 0.8053], ["O", 0.3817, 0.4026, 0.9781], ["O", 0.4126, 0.8154, 0.8191], ["N", 0.977, 0.1265, 0.9529], ["Zr", 0.5631, 0.6203, 0.683], ["O", 0.9631, 0.2527, 0.6754], ["O", 0.0692, 0.2397, 0.601], ["O", 0.5066, 0.7949, 0.5447]]}, "definitions": "The barrier for holes is the channel's valence edge less the insulator's, and that for electrons is the insulator's conduction edge less the channel's. By our own rule, the glass's valence edge passes over one filled level for every 20 anions, which in oxides usually puts it 0.2 to 0.7 eV under the highest, and with nitrogen can put it further. Its conduction edge passes over up to as many empty levels that are spread over fewer than ten atoms.", "run_times": ["r²SCAN and HSE06 on the channel's crystal in our DFT code (8 atoms): 227 s on 16 vCPUs (AMD EPYC).", "melt, quench and vibrations of the glass with PET-MAD, 6 runs (99 atoms): 1,173 to 2,043 s each on 4 vCPUs (AMD EPYC, Intel Xeon).", "r²SCAN relaxation of the glass in our DFT code, 6 runs (99 atoms): 108 to 392 s each on 16 vCPUs (AMD EPYC).", "levels of the glass in our DFT code, once with HSE06 and twice with dielectric-dependent PBE0, 6 runs (99 atoms): 217 to 528 s each on 16 vCPUs (AMD EPYC, Intel Xeon).", "melt and quench of the insulator on the channel with PET-MAD, 10 runs (225 atoms): 585 to 3,110 s each on 16 vCPUs (AMD EPYC, Intel Xeon).", "r²SCAN relaxation of the stack in our DFT code, 10 runs (225 atoms): 145 to 624 s each on 16 vCPUs (AMD EPYC, Intel Xeon)."]}